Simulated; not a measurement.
{"formula": "Hf2ZrPd2Cu2As4", "space_group": "Pm", "property": "relaxed structure and formation energy", "method": {"name": "r²SCAN", "program": "dft", "known_error": "On compounds other than oxides and halides in our tests, it missed measured formation enthalpies by 0.06 eV per atom and volumes by 1.6% on average. Its competing phases and elements may have used any of our builds. Put on one zero, their energies agreed within 0.13 meV per atom in nine of ten, but about one magnetic run in fifty ended in another state."}, "notes": ["A learned potential took the relaxation's first steps, and DFT finished it. No distortion of lower symmetry was looked for, except any that an order of spins or orbitals brings, so the crystal may be unstable against one.", "The values with spin–orbit coupling rest on a further run, with no atom moved. All the others leave it out.", "The hull is built from a list of measured and predicted phases of these elements, in the same method. Most of those were relaxed by a learned potential and then loosely by DFT, which in a few left the potential's cell as it was.", "In our tests the cohesive energies of 22 transition metals missed by 0.4 eV per atom on average, and a compound carries its elements' errors in proportion.", "The states at the Fermi level are averaged over about 0.1 eV.", "A label such as Hf1 counts that element's sites, in the structure's order.", "Our list of phases has no other structure of this formula, so none was compared."], "values": {"formation_energy_eV_per_atom": -0.709, "energy_above_hull_meV_per_atom": 73, "cohesive_energy_eV_per_atom": 4.88, "band_gap_eV": 0.0, "states_at_fermi_level_per_eV_per_atom": 0.37, "unenhanced_sommerfeld_coefficient_mJ_per_K2_per_mol_of_atoms": 0.86, "density_g_per_cm3": 9.37, "volume_Å3_per_atom": 17.52, "magnetic_order": "none", "formation_energy_with_spin_orbit_eV_per_atom": -0.706, "band_gap_with_spin_orbit_eV": 0.0, "states_at_fermi_level_with_spin_orbit_per_eV_per_atom": 0.37, "dimensions_of_bonding": 3, "is_polar": true, "nearest_neighbours_Å": {"Cu–As": 2.38, "Pd–As": 2.49, "Hf–As": 2.63, "Zr–As": 2.73}, "neighbours": {"Hf1": "5 As (1 at 2.63, 2 at 2.71 and 2 at 2.74 Å), 3 Pd (2 at 3.00 and 1 at 3.06 Å), 3 Cu (2 at 3.15 and 1 at 3.30 Å) and 2 Zr at 3.40 and 3.44 Å", "Hf2": "5 As (2 at 2.73, 1 at 2.82 and 2 at 2.87 Å), 3 Cu (1 at 2.87 and 2 at 3.01 Å), 3 Pd (2 at 2.92 and 1 at 3.07 Å) and 2 Zr at 3.35 Å", "Zr": "5 As (2 at 2.73, 1 at 2.83 and 2 at 2.89 Å), 3 Pd (2 at 2.96 and 1 at 3.16 Å), 3 Cu (1 at 2.99 and 2 at 3.04 Å) and 4 Hf (2 at 3.35, 1 at 3.40 and 1 at 3.44 Å)", "Pd1": "4 As (1 at 2.49, 2 at 2.61 and 1 at 2.62 Å), 3 Hf (2 at 2.92 and 1 at 3.06 Å), 2 Pd at 2.95 Å and 1 Zr at 3.16 Å", "Pd2": "4 As (2 at 2.53, 1 at 2.63 and 1 at 2.66 Å), 2 Pd at 2.95 Å, 2 Zr at 2.96 Å and 3 Hf (2 at 3.00 and 1 at 3.07 Å)", "Cu1": "4 As (1 at 2.38, 2 at 2.48 and 1 at 2.54 Å), 2 Cu at 2.65 Å, 1 Zr at 2.99 Å and 3 Hf (2 at 3.01 and 1 at 3.30 Å) [CuAs₄ tetrahedron, angles 100 to 114°]", "Cu2": "4 As (2 at 2.47, 1 at 2.48 and 1 at 2.52 Å), 2 Cu at 2.65 Å, 3 Hf (1 at 2.87 and 2 at 3.15 Å) and 2 Zr at 3.04 Å [CuAs₄ tetrahedron, angles 99 to 117°]", "As1": "3 Cu (2 at 2.47 and 1 at 2.54 Å), 1 Pd at 2.49 Å and 3 Hf (1 at 2.63 and 2 at 2.87 Å)", "As2": "1 Cu at 2.38 Å, 3 Pd (2 at 2.53 and 1 at 2.62 Å), 2 Hf at 2.73 Å and 1 Zr at 2.83 Å", "As3": "1 Cu at 2.52 Å, 3 Pd (2 at 2.61 and 1 at 2.66 Å), 3 Hf (2 at 2.71 and 1 at 2.82 Å) and 2 Zr at 2.73 Å", "As4": "3 Cu at 2.48 Å, 1 Pd at 2.63 Å, 2 Hf at 2.74 Å and 2 Zr at 2.89 Å"}, "shortest_distances_of_other_pairs_Å": {"Hf–Hf": 3.87, "Zr–Zr": 3.87}, "lowest_mixture_of_other_formulas": [{"formula": "Hf3Pd4As4", "space_group": "Pm", "share_of_atoms": 0.429, "formation_energy_eV_per_atom": -0.847, "structure_is_from": "OQMD"}, {"formula": "ZrAs", "space_group": "P6_3/mmc", "share_of_atoms": 0.182, "formation_energy_eV_per_atom": -1.332, "structure_is_from": "the Materials Project"}, {"formula": "Cu", "share_of_atoms": 0.182}, {"formula": "HfAs", "space_group": "P6_3/mmc", "share_of_atoms": 0.13, "formation_energy_eV_per_atom": -1.151, "structure_is_from": "the Materials Project"}, {"formula": "PdAs2", "space_group": "Pa-3", "share_of_atoms": 0.078, "formation_energy_eV_per_atom": -0.345, "structure_is_from": "the Materials Project"}], "energy_above_that_mixture_meV_per_atom": 73}, "structure": {"cell": {"a": 6.523, "b": 3.872, "c": 7.633, "beta": 91.04}, "sites": [["Hf", "1a", 0, 0, 0], ["Hf", "1b", 0.4218, 0.5, 0.5116], ["Zr", "1a", 0.5009, 0, 0.8653], ["Pd", "1a", 0.111, 0, 0.6127], ["Pd", "1b", 0.8105, 0.5, 0.7448], ["Cu", "1a", 0.5934, 0, 0.251], ["Cu", "1b", 0.3463, 0.5, 0.1396], ["As", "1a", 0.2083, 0, 0.2989], ["As", "1a", 0.7153, 0, 0.547], ["As", "1b", 0.2077, 0.5, 0.8291], ["As", "1b", 0.7186, 0.5, 0.0793]], "relaxed_in": "r²SCAN", "before_relaxation": {"source": "a calculated one from the Open Quantum Materials Database", "space_group": "Pm", "cell": {"a": 6.548, "b": 3.898, "c": 7.665, "beta": 90.85}, "sites": [["Hf", "1a", 0, 0, 0], ["Hf", "1b", 0.4262, 0.5, 0.511], ["Zr", "1a", 0.5031, 0, 0.8669], ["Pd", "1a", 0.1138, 0, 0.6153], ["Pd", "1b", 0.8126, 0.5, 0.7458], ["Cu", "1a", 0.5929, 0, 0.252], ["Cu", "1b", 0.3395, 0.5, 0.1376], ["As", "1a", 0.2058, 0, 0.3009], ["As", "1a", 0.7195, 0, 0.5482], ["As", "1b", 0.2096, 0.5, 0.8269], ["As", "1b", 0.7198, 0.5, 0.0826]]}}, "notes_on_the_results": {"notes": ["Through its 5 As, Hf1 shares edges with 2 Hf, 2 Zr, 3 Pd and 3 Cu, and corners with 4 Hf (Hf–As–Hf 132 to 137°), 4 Zr, 3 Pd and 5 Cu. Through its 5 As, Hf2 shares edges with 2 Hf, 2 Zr, 3 Pd and 3 Cu, and corners with 4 Hf (Hf–As–Hf 132 to 137°), 5 Pd and 3 Cu. Through its 5 As, Zr shares edges with 4 Hf, 2 Zr, 3 Pd and 3 Cu, and corners with 4 Hf, 5 Pd and 3 Cu. Through its 4 As, Pd1 shares edges with 3 Hf, 1 Zr and 2 Pd, and corners with 5 Hf, 3 Zr, 2 Pd (Pd–As–Pd 96°) and 6 Cu. Through its 4 As, Pd2 shares edges with 3 Hf, 2 Zr and 2 Pd, and corners with 3 Hf, 2 Zr, 2 Pd (Pd–As–Pd 100°) and 6 Cu. Through its 4 As, Cu1 shares edges with 3 Hf, 1 Zr and 2 Cu, and corners with 3 Hf, 3 Zr, 6 Pd and 2 Cu (Cu–As–Cu 102°). Through its 4 As, Cu2 shares edges with 3 Hf, 2 Zr and 2 Cu, and corners with 5 Hf, 6 Pd and 2 Cu (Cu–As–Cu 104°).", "The formation energy is relative to hcp Hf, ω-Zr (lower in r²SCAN than its usual form), fcc Pd (ferromagnetic in r²SCAN, unlike the real metal; the moments lower that metal by about 10 meV per Pd atom), fcc Cu and black As (not its usual form).", "No lower state came from starting with parallel or opposed spins."]}, "run_times": {"relaxation_and_ground_state": ["The learned potential PET-MAD, first guess at the structure, which DFT may not use (11 atoms): 15 s on 4 vCPUs (AMD EPYC).", "r²SCAN single point, 5 runs (11 atoms): from 25 s (168 k-points, light settings) to 38 s (54 k-points, spin-polarised) on 4 vCPUs (AMD EPYC), summing to 2.5 min.", "r²SCAN single point, 8 runs: from 14 s (11 atoms, 168 k-points, spin-polarised, light settings) to 88 s (22 atoms, 96 k-points, spin-polarised, light settings) on 16 vCPUs, summing to 4.4 min.", "r²SCAN relaxation (11 atoms, 200 k-points, 6 steps): 26 s on 16 vCPUs (AMD EPYC).", "r²SCAN single point with band energies (11 atoms, 240 k-points, bands at 304 k-points): 62 s on 16 vCPUs (AMD EPYC).", "r²SCAN single point with density of states (11 atoms, 96 k-points, 768-point k-mesh for the density of states): 26 s on 16 vCPUs (AMD EPYC).", "r²SCAN+SOC single point with density of states (11 atoms, 96 k-points, 768-point k-mesh for the density of states): 92 s on 16 vCPUs (AMD EPYC).", "Together these used 2.3 vCPU-hours."]}}